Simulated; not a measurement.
{"formula": "Zr2Ni2InSb", "space_group": "I-42d", "property": "band gap under pressure", "method": {"name": "r²SCAN, from cells of slightly less and more volume with the shape and atoms relaxed, at 0 K", "program": "dft", "known_error": "In our tests of r²SCAN on nine mostly stiff crystals without moments, the gap's dE/d ln V was on average 1.0 eV from the measured one and its dE/dP 7 meV per GPa, though a soft crystal's error per GPa can be many times that."}, "notes": ["The slopes leave out spin–orbit coupling, which can change them.", "The remaining notes are on the crystal's structure and ground state.", "In an intermetallic compound, boride, carbide or silicide of a transition metal, the gap in r²SCAN can be too wide as well as too narrow."], "caution": "Some of these results are doubtful; see the notes after them.", "structure": {"cell": {"a": 6.107, "c": 12.239}, "sites": [["Zr", "8c", 0, 0, 0.2459], ["Ni", "8d", 0.2598, 0.25, 0.125], ["In", "4a", 0, 0, 0], ["Sb", "4b", 0, 0, 0.5]], "relaxed_in": "r²SCAN", "starting_structure": "a calculated one from the Open Quantum Materials Database"}, "values": {"gap_slope_with_pressure_meV_per_GPa": 5.7, "gap_slope_with_log_volume_eV": -0.74, "least_direct_gap_slope_with_log_volume_eV": -0.74, "hydrostatic_bulk_modulus_GPa": 129}, "ground_state": {"method": "r²SCAN", "program": "dft", "energy_above_hull_meV_per_atom": 0, "band_gap_eV": 0.6, "band_gap_with_spin_orbit_eV": 0.6, "magnetic_order": "none"}, "notes_on_the_results": {"notes": ["With 2% less and more volume (steps of 0.02 in ln V), and the shape and atoms relaxed, the pressure changes by +2.70 and −2.47 GPa, which is a bulk modulus of 129 GPa. Each 1% of volume changes a by 0.33% and c by 0.34%.", "The r²SCAN gap changes by +15 meV when squeezed and by −15 meV when stretched, so dE/d ln V is −0.74 eV and dE/dP is 5.7 meV per GPa.", "The gap stays direct, so the least direct gap has nearly the same slope.", "A slope of under 1 eV in the volume is within the method's error, so even its sign is unsure."]}, "run_times": {"this_property": ["r²SCAN relaxation in a fixed cell, 5 runs (12 atoms, 200 k-points): from 12 s (1 step) to 21 s (3 steps) on 16 vCPUs (AMD EPYC), summing to 79 s.", "r²SCAN single point with band energies, 3 runs (12 atoms, 5×5×5 k-mesh, bands at 31 k-points): 21 to 26 s each on 4 vCPUs (AMD EPYC), summing to 71 s.", "Together these used 26 vCPU-minutes."]}}